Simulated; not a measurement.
{"formula": "Li3In2", "space_group": "R-3m", "property": "relaxed structure and formation energy", "method": {"name": "r²SCAN", "program": "dft", "known_error": "On alloys and other crystals with few anions or none in our tests, it missed measured formation enthalpies by 0.05 eV per atom and volumes by 1.5% on average. Its competing phases and elements may have used one too. Put on one zero, their energies agreed within 0.13 meV per atom in nine of ten, but about one magnetic run in fifty ended in another state."}, "notes": ["A learned potential took the relaxation's first steps, and DFT finished it. No distortion of lower symmetry was looked for, except any that an order of spins or orbitals brings, so the crystal may be unstable against one.", "The hull is built from a list of measured and predicted phases of these elements, in the same method. Most of those were relaxed by a learned potential and then loosely by DFT, which in a few left the potential's cell as it was.", "The states at the Fermi level are averaged over about 0.1 eV.", "A label such as Li1 counts that element's sites, in the structure's order.", "The formation energy is relative to bcc Li and tetragonal In.", "Our list of phases has no other structure of this formula, so none was compared."], "structure": {"cell": {"a": 4.732, "c": 14.652}, "sites": [["Li", "3a", 0, 0, 0], ["Li", "6c", 0, 0, 0.4037], ["In", "6c", 0, 0, 0.2065]], "relaxed_in": "r²SCAN", "before_relaxation": {"source": "a measured one from the Crystallography Open Database", "space_group": "R-3m", "cell": {"a": 4.748, "c": 14.74}, "sites": [["Li", "3a", 0, 0, 0], ["Li", "6c", 0, 0, 0.399], ["In", "6c", 0, 0, 0.2054]]}}, "values": {"formation_energy_eV_per_atom": -0.375, "energy_above_hull_meV_per_atom": 0, "cohesive_energy_eV_per_atom": 2.28, "band_gap_eV": 0.0, "states_at_fermi_level_per_eV_per_atom": 0.2, "unenhanced_sommerfeld_coefficient_mJ_per_K2_per_mol_of_atoms": 0.47, "density_g_per_cm3": 4.39, "volume_Å3_per_atom": 18.94, "magnetic_order": "none", "dimensions_of_bonding": 3, "is_polar": false, "nearest_neighbours_Å": {"Li–Li": 2.82, "Li–In": 2.85}, "neighbours": {"Li1": "6 Li at 2.92 Å and 8 In (2 at 3.03 and 6 at 3.30 Å)", "Li2": "4 Li (1 at 2.82 and 3 at 2.92 Å) and 7 In (3 at 2.85, 1 at 2.89 and 3 at 3.38 Å)", "In": "11 Li at 2.85 to 3.38 Å and 3 In at 2.97 Å"}, "lowest_mixture_of_other_formulas": [{"formula": "Li5In4", "space_group": "P-3m1", "share_of_atoms": 0.6, "formation_energy_eV_per_atom": -0.375, "structure_is_from": "the Materials Project"}, {"formula": "Li2In", "space_group": "Cmcm", "share_of_atoms": 0.4, "formation_energy_eV_per_atom": -0.356, "structure_is_from": "the Materials Project"}], "energy_above_that_mixture_meV_per_atom": -7}, "measured": ["Measured at an unlisted temperature: a = 4.748 Å and c = 14.740 Å (Zeitschrift für Naturforschung B 34, 653, 1979; COD 7221246). The relaxed volume is 1.3% smaller. In the measured cell, the relaxed fractional coordinates put every atom within 0.07 Å of its measured place.", "Measured: formation enthalpy -130.5 kJ/mol, or -0.2705 eV/atom (298 K, solution calorimetry in liquid tin).", "Measured: formation enthalpy -130.5 kJ/mol (298 K, solution calorimetry in liquid tin).", "Measured: volume 19.18 Å³/atom (diffraction)."], "notes_on_the_results": {"notes": ["The relaxed crystal is itself among the listed phases, one from the Materials Project, and the Materials Project or the COD lists a sample in its space group.", "No moments survive from a start with parallel spins."]}, "run_times": {"relaxation_and_ground_state": ["r²SCAN single point, 4 runs (5 atoms): from 6 s (432 k-points, light settings) to 10 s (11×11×11 k-mesh) on 4 vCPUs (AMD EPYC), summing to 31 s.", "r²SCAN relaxation (5 atoms, 448 k-points, 5 steps): 10 s on 4 vCPUs (AMD EPYC).", "r²SCAN single point with band energies (5 atoms, 675 k-points, bands at 278 k-points): 12 s on 4 vCPUs (AMD EPYC).", "Together these used 3.5 vCPU-minutes."]}}